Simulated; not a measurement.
{"formula": "LaBiOSe2", "space_group": "P4/nmm", "property": "lattice thermal conductivity", "of": {"temperature_K": 300}, "method": {"name": "harmonic phonons by finite displacements in r²SCAN+rVV10", "program": "Our DFT code for the forces and phonopy 4.13 for the interpolation, with our own scripts for the force constants and sums", "known_error": "In our tests of r²SCAN, 11 of 136 crystals with a measured structure had an imaginary mode, and in 7 crystals whose lowest mode was at 20i to 73i cm⁻¹, VASP's lay within 9 cm⁻¹ of it."}, "notes": ["The vibrations are calculated without spin–orbit coupling, which can shift them with such heavy atoms.", "The remaining notes are on the crystal's structure and ground state.", "The ground state's two gaps alone don't show whether spin–orbit coupling has inverted the bands.", "Without spin–orbit coupling, the gap in r²SCAN+rVV10 of a compound of Pb, Bi or Po can be far wider than the real one, as it is in PbTe and Bi₂Te₃.", "With spin–orbit coupling a gap in r²SCAN+rVV10 is usually too narrow, unless the bands are inverted, so it needn't be nearer the real one than the gap without."], "caution": "Some of these results are doubtful; see the notes after them.", "structure": {"origin_choice": 2, "cell": {"a": 4.122, "c": 14.644}, "sites": [["La", "2c", 0.25, 0.25, 0.0829], ["Bi", "2c", 0.25, 0.25, 0.6328], ["O", "2a", 0.75, 0.25, 0], ["Se", "2c", 0.25, 0.25, 0.3978], ["Se", "2c", 0.25, 0.25, 0.8121]], "relaxed_in": "r²SCAN+rVV10", "starting_structure": "a calculated one from the Materials Project"}, "values": {"conductivity_W_per_m_K": null}, "ground_state": {"method": "r²SCAN+rVV10", "program": "our DFT code", "energy_above_hull_meV_per_atom": 0, "magnetic_order": "none"}, "notes_on_the_results": {"notes": ["No conductivity was calculated, since the Boltzmann equation needs every phonon to be real.", "There are imaginary modes at 2 of the 6 wavevectors that were calculated. The lowest calculated mode is 21i cm⁻¹ at Γ. It has 87% of its kinetic energy on Se and 10% on Bi, and moves the atoms mostly perpendicular to c. Se moves furthest. So the crystal would probably distort at 0 K, unless zero-point motion prevents it. Heat can make such a structure stable, which harmonic phonons can't show."]}, "run_times": {"this_property": ["Our DFT code, r²SCAN+rVV10 single point (10 atoms, 256 k-points): 19 s on 4 vCPUs (AMD EPYC).", "Our DFT code, r²SCAN+rVV10 single point, 33 runs: from 24 s (10 atoms, 256 k-points) to 66 s (20 atoms, 128 k-points) on 16 vCPUs (AMD EPYC), summing to 26 min.", "Our DFT code, r²SCAN DFPT permittivity and Born charges with their ground state (10 atoms, 128 k-points, 432-point k-mesh for the density and further k-points of its own for the field's response): 51 s on 16 vCPUs (AMD EPYC).", "phonopy, phonon spectrum and thermal properties from given force constants (10 atoms): 2 s on 4 vCPUs (AMD EPYC).", "phonopy, phonon density of states from given force constants (10 atoms): 2 s on 4 vCPUs (AMD EPYC).", "Together these used 7.3 vCPU-hours."]}}